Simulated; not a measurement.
{"formula": "Mn3Nb6O11", "space_group": "P-3m1", "property": "dielectric response", "method": {"name": "r²SCAN+U (U = 1.7 eV on Mn) finite displacements for the vibrations and the Born charges, by forces and Berry phases, and HSE06 perturbation theory for the electronic permittivity, at 0 K, in its magnetic order", "program": "dft", "known_error": "In our tests of this method on magnetic insulators in which HSE06 gave a value, most of them with a U, the electronic permittivity was typically 5% from the measured one (12 crystals, whose mean errors reached 10%), and the static one typically 7% (15, many measured at room temperature, whose mean errors reached 21%)."}, "notes": ["Perturbation theory here doesn't take r²SCAN with spin, so the electronic permittivity is HSE06's, on the same structure.", "The indices and the reflectance, at normal incidence, hold well below the gap and above the vibrations, and the polarisability is by Clausius and Mossotti's relation. A single permittivity is a mean over directions, and the single index and the reflectance follow from the mean electronic permittivity. The principal indices are listed lowest first, and the birefringence is their spread.", "Tensors have x along a and y in the plane of a and b, and a Born tensor is that of the atom at its site's listed position, with a row for each direction of the field. An element's sites are numbered in the structure's order.", "The listed frequencies are harmonic, at Γ and transverse, with each degenerate set given once. Stability away from Γ wasn't calculated.", "The remaining notes are on the crystal's structure and ground state.", "In our tests on oxides of divalent Mn or Ni, the gap in r²SCAN with a U was mostly too narrow, by up to 1.8 eV.", "r²SCAN+U can choose the wrong magnetic order, or give one to a crystal that really has none."], "caution": "Some of these results are doubtful; see the notes after them.", "structure": {"cell": {"a": 6.086, "c": 7.646}, "sites": [["Mn", "1a", 0, 0, 0], ["Mn", "2d", "1/3", "2/3", 0.0697], ["Nb", "6i", 0.1543, 0.8457, 0.6486], ["O", "2d", "1/3", "2/3", 0.8029], ["O", "3f", 0.5, 0, 0.5], ["O", "6i", 0.1566, 0.8434, 0.1841]], "relaxed_in": "r²SCAN+U (U = 1.7 eV on Mn)", "starting_structure": "a calculated one from the Materials Project"}, "values": {"static_permittivity": 13.9, "electronic_permittivity": 6.83, "ionic_permittivity": 7.11, "refractive_index": 2.61, "principal_refractive_indices": [2.44, 2.697, 2.697], "birefringence": 0.257, "reflectance_below_the_gap": 0.2, "electronic_polarisability_Å3_per_formula_unit": 38.7, "static_permittivity_tensor": [[14.5, 0, 0], [0, 14.5, 0], [0, 0, 12.8]], "electronic_permittivity_tensor": [[7.28, 0, 0], [0, 7.28, 0], [0, 0, 5.95]], "born_charges_e": [{"site": "Mn1", "mean": 2.44, "tensor": [[1.48, 0, 0], [0, 1.48, 0], [0, 0, 4.35]]}, {"site": "Mn2", "mean": 2.81, "tensor": [[2.41, 0, 0], [0, 2.41, 0], [0, 0, 3.63]]}, {"site": "Nb", "mean": 3.09, "tensor": [[3.72, -0.48, -0.09], [-0.48, 3.17, 0.05], [-0.04, 0.02, 2.39]]}, {"site": "O1", "mean": -2.97, "tensor": [[-2.9, 0, 0], [0, -2.9, 0], [0, 0, -3.12]]}, {"site": "O2", "mean": -2.6, "tensor": [[-5.57, 0, 0], [0, -1.22, 0.44], [0, 0.4, -0.99]]}, {"site": "O3", "mean": -2.15, "tensor": [[-2.05, 0.38, 0.77], [0.38, -1.61, -0.44], [0.54, -0.31, -2.79]]}], "infrared_active_frequencies_cm-1": [129, 173, 187, 254, 269, 280, 291, 317, 335, 341, 365, 400, 420, 450, 462, 518, 546, 577, 614], "permittivity_that_each_adds": [0.15, 0.08, 0.09, 0.29, 0.66, 0.1, 0.09, 0.06, 0.04, 1.24, 0.86, 0.8, 0.0, 0.58, 0.2, 0.17, 0.09, 1.33, 0.27], "other_optical_frequencies_cm-1": [144, 144, 185, 186, 188, 217, 290, 308, 332, 359, 371, 373, 382, 441, 461, 499, 520, 562, 683], "highest_polar_longitudinal_frequency_cm-1": 689}, "ground_state": {"method": "r²SCAN+U", "program": "dft", "energy_above_hull_meV_per_atom": 0, "magnetic_order": "antiferromagnetic", "kind_of_order_is_decided_in_this_method": false}, "notes_on_the_results": {"notes": ["Of the 7.11 that the ions add to the mean permittivity, 1.33 comes from the vibration at 577 cm⁻¹ (kinetic energy 96% O), 1.24 from that at 341 cm⁻¹ (85% O) and 0.86 from that at 365 cm⁻¹ (94% O). The lowest vibration that adds 0.1 or more is at 129 cm⁻¹ (75% Mn and 17% Nb), and adds 0.15. The polar vibrations' mean frequency, weighted by what each adds and taken over inverse squares, is 336 cm⁻¹.", "The lowest optical vibration's kinetic energy is 75% Mn and 17% Nb, and the highest one's 89% O and 11% Nb.", "Where the gap without exact exchange is narrow or closed, as it is here, HSE06's electronic permittivity can be far off.", "The structure's symmetry forbids piezoelectricity.", "For comparison, the crystal was relaxed again and calculated wholly in PBEsol, with a U of 3.9 eV on Mn. Its volume there is 1.1% smaller. That gives a mean electronic permittivity of 8.98 and a static one of 15.9, with the lowest vibration at 124 cm⁻¹. That relaxation, and any run in PBEsol with phonons or Berry phases, count in this record's times, but not in its values.", "The remaining notes are on the crystal's structure and ground state.", "The lowest calculated mixture of competing phases rests on the fitted energy of Mn, with which that metal's compounds are usually off by 0.1 eV for each of its atoms, and seldom by over 0.3. Alloys and other metal-rich compounds of Mn are left out in r²SCAN+U, and one of them might lower the mixture.", "The magnetic order is undecided, since the lowest states are too close to rank with confidence.", "The gap depends on the order: in r²SCAN+U and on the same k-points, another state, with a net moment of 5.0 μB per formula unit, has a gap that is 0.11 eV narrower."]}, "run_times": {"this_property": ["r²SCAN+U finite-difference Γ-point phonons with their ground state (40 atoms, 50 k-points, spin-polarised): 31 min on 16 vCPUs (AMD EPYC).", "r²SCAN+U single point with Berry-phase polarisation, 16 runs (40 atoms, 108 k-points, spin-polarised): 2.7 to 16 min each on 16 vCPUs (AMD EPYC), summing to 2.8 h.", "HSE06 single point (40 atoms, 36 k-points, spin-polarised): 99 s on 16 vCPUs (AMD EPYC).", "HSE06 DFPT permittivity and Born charges with their ground state, stopped by an error (40 atoms, 36 k-points, spin-polarised): 9.1 min on 32 vCPUs (AMD EPYC).", "HSE06 DFPT permittivity and Born charges with their ground state (40 atoms, 36 k-points, spin-polarised): 1.9 h on 32 vCPUs (AMD EPYC).", "PBEsol+U single point, 2 runs (40 atoms, 36 k-points, spin-polarised): 22 to 29 s each on 4 vCPUs (AMD EPYC).", "PBEsol+U single point (40 atoms, 72 k-points, spin-polarised): 15 s on 16 vCPUs (AMD EPYC).", "PBEsol+U search for the lowest filling of the orbitals (40 atoms, 9 k-points, spin-polarised, light settings): 31 s on 4 vCPUs (AMD EPYC).", "PBEsol+U relaxation (40 atoms, 50 k-points, spin-polarised, 6 steps): 23 s on 16 vCPUs (AMD EPYC).", "PBEsol+U single point with band energies, 3 runs (40 atoms, 72 k-points, spin-polarised): from 18 s (bands at 11 k-points) to 36 s (bands at 51 k-points) on 16 vCPUs (AMD EPYC), summing to 84 s.", "PBEsol+U DFPT Γ-point phonons, permittivity and Born charges with their ground state (40 atoms, 72 k-points, 256-point k-mesh for the field's response in a reduced basis, spin-polarised): 2.6 h on 32 vCPUs (Intel Xeon).", "Together these used 202 vCPU-hours."]}}